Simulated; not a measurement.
{"formula": "Ca6Ag16N", "space_group": "Im-3m", "property": "surface energy and work function", "of": {"face": "(1 1 0)", "termination": "half a plane of Ag, with 4 Ag at 1.06 Å beneath it as cut"}, "method": {"name": "r²SCAN on a slab", "program": "dft", "known_error": "In our r²SCAN tests, work functions were 0.2 eV too low on average and up to 0.7 (37 faces of 16 crystals), and five elements' mean surface energies within 21% of measurement; compounds' are untested."}, "notes": ["The surface stress is rough: in our test on one face of a metal, it went from 0.8 to 1.9 N/m with the mesh and the thickness.", "The cut leaves half of one plane on each side, and a face that ends in a whole plane can have very different values.", "The cut breaks 26.6 Ca–Ag (3.20 to 3.51 Å) and 20.7 Ag–Ag (2.79 to 3.00 Å) bonds per nm², for the two new faces together.", "The slab is bare and stoichiometric. A learned potential (PET-OMat) chose its cut and starting positions, from which r²SCAN relaxed it. A reconstruction may have been missed, and no other thickness was tried."], "values": {"surface_energy_J_per_m2": 0.89, "work_function_eV": 3.89, "tensile_surface_stress_averaged_over_directions_N_per_m": 0.8, "outer_atoms_move_out_from_slab_middle_A": {"Ag": -0.28}}, "structure": {"cell": {"a": 9.782}, "sites": [["Ca", "12e", 0.2553, 0, 0], ["Ag", "8c", 0.25, 0.25, 0.25], ["Ag", "24h", 0, 0.3467, 0.3467], ["N", "2a", 0, 0, 0]], "relaxed_in": "r²SCAN", "starting_structure": "a measured one from the Crystallography Open Database", "slab": {"atoms": 46, "thickness_A": 13.8, "surface_cell": {"a": 8.47, "b": 8.47, "gamma": 109.5}}}, "ground_state": {"method": "r²SCAN", "program": "dft", "energy_above_hull_meV_per_atom": 0, "magnetic_order": "none"}, "notes_on_the_results": {"notes": ["Another cut of this face gives 0.85 J/m², as the mean of its two sides.", "Another cut of this face gives 0.9 J/m², as the mean of its two sides."]}, "run_times": {"this_property": ["The learned potential PET-OMat, first guess at the structure, which DFT may not use (23 atoms): 10 s on 4 vCPUs (AMD EPYC).", "The learned potential PET-OMat, screening and relaxations of candidate slabs, 4 runs: from 37 s (at most 112 atoms, 1 face) to 2.3 min (at most 112 atoms, 6 faces) on 16 vCPUs, summing to 4.6 min.", "r²SCAN relaxation in a fixed cell, 9 runs (cell with vacuum, 4 steps): from 54 s (46 atoms, 25 k-points) to 4.1 min (69 atoms, 15 k-points) on 16 vCPUs (AMD EPYC), summing to 18 min.", "r²SCAN single point, 12 runs: from 60 s (23 atoms, 504 k-points) to 4.2 min (69 atoms, 28 k-points, cell with vacuum) on 16 vCPUs (AMD EPYC), summing to 29 min.", "Together these used 14 vCPU-hours.", "These runs were for 9 cuts of its faces together."]}}